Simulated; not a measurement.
{"formula": "Mn(SO4)2", "space_group": "C2/m", "property": "magnetic ordering temperature, exchange couplings and magnons", "method": {"name": "r²SCAN+U+rVV10 (U = 1.7 eV on Mn) fit to collinear orders' energies, with a classical Monte Carlo", "program": "The DFT code and UppASD 6.0.2", "known_error": "On oxides and fluorides with a U it was mostly too low, and came within a quarter of the measured ordering temperature for 7 of 9 in our first test but only 1 of 11 in a second, where it gave 0.1 to 2 times the measured one, and it was far too high for a ferromagnetic iodide."}, "notes": ["These values belong to the calculated collinear order, which may well not be the real one, and another order would have others.", "The couplings are from the energies of collinear orders, with the relaxed crystal held. 16 runs were made, in cells of up to 44 atoms. The k-meshes have 24 to 45 points.", "The model leaves out anisotropy, which can hold a collinear order against a small gain.", "The Curie–Weiss temperature is much rougher than an ordering temperature, and can have the wrong sign where couplings compete.", "A coupling's neighbours are the number of such pairs that an atom of its first site has, on average.", "With the same couplings, quantum spins S would have mean-field and Curie–Weiss temperatures (S + 1)/S times as large as these classical ones.", "With a U the couplings and magnons may still be too strong. Classical spins order too low, which can hide that in the temperature.", "The remaining notes are on the crystal's structure and ground state.", "In our tests on oxides, the gap in r²SCAN with a U missed measured ones by 0.5 eV on average, and was about as often too wide as too narrow.", "r²SCAN+U+rVV10 can choose the wrong magnetic order, or give one to a crystal that really has none."], "caution": "Some of these results are doubtful; see the notes after them.", "values": {"curie_temperature_K": null, "mean_field_temperature_K": null, "curie_weiss_temperature_K": -19, "model_keeps_the_order": false, "magnon_bandwidth_meV": null, "mean_spins_with_what_they_induce_μB": {"Mn": 3.0}, "chief_couplings": [{"pair": "Mn–Mn", "distance_Å": 4.64, "neighbours": 4, "J_meV": 0.71}, {"pair": "Mn–Mn", "distance_Å": 5.08, "neighbours": 2, "J_meV": -3.87}, {"pair": "Mn–Mn", "distance_Å": 6.44, "neighbours": 2, "J_meV": -0.05}, {"pair": "Mn–Mn", "distance_Å": 8.14, "neighbours": 4, "J_meV": 0.02}]}, "structure": {"cell": {"a": 7.775, "b": 5.078, "c": 6.445, "beta": 93.69}, "sites": [["Mn", "2a", 0, 0, 0], ["S", "4i", 0.3683, 0, 0.234], ["O", "4i", 0.241, 0, 0.0478], ["O", "4i", 0.2973, 0, 0.4304], ["O", "8j", 0.0186, 0.2621, 0.7915]], "relaxed_in": "r²SCAN+U+rVV10 (U = 1.7 eV on Mn)", "starting_structure": "a calculated one from the Alexandria database"}, "ground_state": {"method": "r²SCAN+U+rVV10", "program": "dft", "energy_above_hull_meV_per_atom": 28, "magnetic_order": "ferromagnetic", "kind_of_order_is_decided_in_this_method": false}, "notes_on_the_results": {"notes": ["They are fitted to E = −Σ J e·e over pairs of unit vectors, so a positive J favours parallel spins. There are 7 couplings, out to 8.2 Å, which take in those of longer bonds. Of the couplings, 3 are too small to tell from none, and taken as none. The fit misses the energies by 0.02 meV per spin, where those energies span 9.3 meV per spin. One of the orders lies 6.4 meV per spin below the calculated order.", "All of one atom's couplings add up to: Mn −4.93 meV.", "Cooled in UppASD, the model ends in a spiral or canted state, 6.4 meV per spin below this order. In that state the Mn–Mn pairs at 4.64 Å that are parallel in this order have a mean cosine of 0.00, and the Mn–Mn pairs at 5.08 Å that are parallel in this order have a mean cosine of −1.00.", "In a classical Monte Carlo (UppASD) the cooled state orders at 1.5 K, against 30 K in mean field. Since that state isn't the collinear order that was calculated, neither of its temperatures is given as a value. Many other orders have almost the same energy, and the order in which the simulated sample began may only be frozen in, so the Monte Carlo's figure is an upper bound.", "The remaining notes are on the crystal's structure and ground state.", "The crystal's relaxation began in space group P-3m1 with 11 atoms in the primitive cell, and didn't keep that symmetry.", "The magnetic order is undecided, since an order that lay near or below parallel spins in rougher runs has no final run on this structure."]}, "run_times": {"this_property": ["r²SCAN+U+rVV10 single point, 16 runs (spin-polarised): from 8 s to 18 s (both of those: 44 atoms, 3×3×3 k-mesh) on 16 vCPUs (AMD EPYC), summing to 3.2 min.", "UppASD, classical Heisenberg Monte Carlo temperature scan with the model's ground state (2 spins and 12 couplings per cell, supercells of some thousands of spins): 39 s on 16 vCPUs (AMD EPYC).", "Together these used 62 vCPU-minutes."]}}